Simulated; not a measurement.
{"formula": "KSmPdO3", "space_group": "C2/m", "property": "infrared spectrum", "method": {"name": "r²SCAN, from the harmonic vibrations at Γ and the Born charges", "program": "our DFT code", "known_error": "In our tests of r²SCAN on 200 measured infrared and Raman lines of 41 crystals, half of the frequencies were within 1.6% and nine in ten within 7%, soft ones worst, but no intensity was compared with a measurement; none of those tests used our PAW files with 4f in the core."}, "notes": ["By symmetry, the optical modes are 12Ag + 6Bg, seen in Raman spectra alone; and 5Au + 10Bu, seen in infrared spectra alone.", "Only a few kinds of bond are examined in naming a mode's motion, so it may also stretch others.", "The lines are at their harmonic, transverse frequencies. Stability away from Γ wasn't calculated. Intensities are areas, averaged over directions and for a mole of the formula as it's written. A relative one has the largest as 100, and is null where symmetry forbids the line. Brackets give the direction of the field that is absorbed. Only the main shares of the kinetic energy are given.", "The remaining notes are on the crystal's structure and ground state.", "Sm is calculated as trivalent, with its 4f electrons held in the core, so their moment and levels are left out. Its PAW file is pslibrary's, regenerated with an added f projector that was set by agreement with VASP.", "Sm's empty 4f level may really lie below the conduction band, and narrow the gap."], "caution": "Some of these results are doubtful; see the notes after them.", "values": {"infrared_active_lines": 15, "strongest_line_cm-1": 674, "its_intensity_km_per_mol": 1086, "total_intensity_km_per_mol": 3762, "highest_polar_longitudinal_frequency_cm-1": 748, "lines": [{"frequency_cm-1": 82, "symmetry": "Bg", "relative_intensity": null, "raman_active": true, "kinetic_energy": "Sm 68%"}, {"frequency_cm-1": 95, "symmetry": "Au (∥ b)", "relative_intensity": 0, "raman_active": false, "kinetic_energy": "K 70%, Sm 29%"}, {"frequency_cm-1": 97, "symmetry": "Ag", "relative_intensity": null, "raman_active": true, "kinetic_energy": "Sm 70%"}, {"frequency_cm-1": 105, "symmetry": "Bg", "relative_intensity": null, "raman_active": true, "kinetic_energy": "K 84%"}, {"frequency_cm-1": 106, "symmetry": "Ag", "relative_intensity": null, "raman_active": true, "kinetic_energy": "Pd 67%"}, {"frequency_cm-1": 114, "symmetry": "Bg", "relative_intensity": null, "raman_active": true, "kinetic_energy": "Pd 61%, Sm 23%"}, {"frequency_cm-1": 126, "symmetry": "Au (∥ b)", "relative_intensity": 21, "raman_active": false, "kinetic_energy": "Pd 42%, Sm 26%, K 19%"}, {"frequency_cm-1": 130, "symmetry": "Bu (⊥ b)", "relative_intensity": 0, "raman_active": false, "kinetic_energy": "K 68%, Sm 27%"}, {"frequency_cm-1": 134, "symmetry": "Ag", "relative_intensity": null, "raman_active": true, "kinetic_energy": "Pd 68%, K 25%"}, {"frequency_cm-1": 139, "symmetry": "Bu (⊥ b)", "relative_intensity": 8, "raman_active": false, "kinetic_energy": "Pd 52%, K 33%"}, {"frequency_cm-1": 149, "symmetry": "Ag", "relative_intensity": null, "raman_active": true, "kinetic_energy": "K 65%, Sm 19%"}, {"frequency_cm-1": 175, "symmetry": "Bu (⊥ b)", "relative_intensity": 7, "raman_active": false, "kinetic_energy": "K 62%, Sm 19%"}, {"frequency_cm-1": 182, "symmetry": "Ag", "relative_intensity": null, "raman_active": true, "kinetic_energy": "K 66%, O 21%"}, {"frequency_cm-1": 183, "symmetry": "Bu (⊥ b)", "relative_intensity": 11, "raman_active": false, "kinetic_energy": "Pd 49%, Sm 32%"}, {"frequency_cm-1": 191, "symmetry": "Ag", "relative_intensity": null, "raman_active": true, "kinetic_energy": "Sm 44%, O 35%, K 20%"}, {"frequency_cm-1": 219, "symmetry": "Ag", "relative_intensity": null, "raman_active": true, "kinetic_energy": "O 43%, Sm 41%"}, {"frequency_cm-1": 260, "symmetry": "Bu (⊥ b)", "relative_intensity": 14, "raman_active": false, "kinetic_energy": "O 89%"}, {"frequency_cm-1": 264, "symmetry": "Bg", "relative_intensity": null, "raman_active": true, "kinetic_energy": "O 100%"}, {"frequency_cm-1": 285, "symmetry": "Au (∥ b)", "relative_intensity": 11, "raman_active": false, "kinetic_energy": "O 93%"}, {"frequency_cm-1": 306, "symmetry": "Ag", "relative_intensity": null, "raman_active": true, "kinetic_energy": "O 96%"}, {"frequency_cm-1": 318, "symmetry": "Bu (⊥ b)", "relative_intensity": 17, "raman_active": false, "kinetic_energy": "O 96%"}, {"frequency_cm-1": 326, "symmetry": "Au (∥ b)", "relative_intensity": 18, "raman_active": false, "kinetic_energy": "O 95%"}, {"frequency_cm-1": 331, "symmetry": "Bu (⊥ b)", "relative_intensity": 18, "raman_active": false, "kinetic_energy": "O 93%"}, {"frequency_cm-1": 358, "symmetry": "Bg", "relative_intensity": null, "raman_active": true, "kinetic_energy": "O 94%"}, {"frequency_cm-1": 362, "symmetry": "Ag", "relative_intensity": null, "raman_active": true, "kinetic_energy": "O 98%"}, {"frequency_cm-1": 370, "symmetry": "Bu (⊥ b)", "relative_intensity": 15, "raman_active": false, "kinetic_energy": "O 89%"}, {"frequency_cm-1": 392, "symmetry": "Ag", "relative_intensity": null, "raman_active": true, "kinetic_energy": "O 96%"}, {"frequency_cm-1": 483, "symmetry": "Bu (⊥ b)", "relative_intensity": 92, "raman_active": false, "kinetic_energy": "O 87%", "motion": "stretches Pd–O"}, {"frequency_cm-1": 502, "symmetry": "Ag", "relative_intensity": null, "raman_active": true, "kinetic_energy": "O 88%", "motion": "stretches Pd–O"}, {"frequency_cm-1": 548, "symmetry": "Bu (⊥ b)", "relative_intensity": 13, "raman_active": false, "kinetic_energy": "O 100%", "motion": "stretches Pd–O"}, {"frequency_cm-1": 564, "symmetry": "Ag", "relative_intensity": null, "raman_active": true, "kinetic_energy": "O 100%", "motion": "stretches Pd–O"}, {"frequency_cm-1": 666, "symmetry": "Bg", "relative_intensity": null, "raman_active": true, "kinetic_energy": "O 86%", "motion": "stretches Pd–O"}, {"frequency_cm-1": 674, "symmetry": "Au (∥ b)", "relative_intensity": 100, "raman_active": false, "kinetic_energy": "O 86%", "motion": "stretches Pd–O"}]}, "structure": {"cell": {"a": 13.119, "b": 3.922, "c": 7.361, "beta": 104.68}, "sites": [["K", "4i", 0.1433, 0, 0.0642], ["Sm", "4i", 0.1496, 0, 0.5774], ["Pd", "4i", 0.4933, 0, 0.7252], ["O", "4i", 0.0063, 0, 0.309], ["O", "4i", 0.3305, 0, 0.6325], ["O", "4i", 0.3474, 0, 0.2239]], "relaxed_in": "r²SCAN", "starting_structure": "a measured one from the Crystallography Open Database"}, "ground_state": {"method": "r²SCAN", "program": "our DFT code", "energy_above_hull_meV_per_atom": 0, "magnetic_order_without_4f_moments": "none"}, "notes_on_the_results": {"notes": ["The second strongest line, at 483 cm⁻¹, is 92% as strong as the strongest, so a small error could make them change places.", "The Born charges, as means over directions and each element's atoms, are 1.27 for K, 3.87 for Sm, 1.46 for Pd and −2.20 for O. A line's dipole needn't follow from the mean Born charges, since their principal values run from 2.85 to 4.68 for Sm, from −0.49 to 2.68 for Pd and from −4.04 to −1.03 for O.", "The remaining notes are on the crystal's structure and ground state.", "In our tests on compounds of Rh, Ir, Pd, Pt or Au with oxygen or a halogen, so narrow a gap in r²SCAN was typically 45 to 65% narrower than HSE06's, which may itself be too wide."]}, "run_times": {"this_property": ["Our DFT code, r²SCAN DFPT Γ-point phonons, permittivity and Born charges with their ground state (12 atoms, 128 k-points, 864-point k-mesh for the field's response in a reduced basis, 1,008-point k-mesh for the sum of the electric susceptibility): 14 min on 16 vCPUs (AMD EPYC)."]}}